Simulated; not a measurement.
{"formula": "CrP4", "space_group": "C2/c", "property": "relaxed structure and ground state", "method": {"name": "PBE0", "program": "dft", "in_general": "The crystal is relaxed with density functional theory in a plane-wave PAW code, using PBE0, a hybrid functional with a quarter of exact exchange, with spin. DFT starts from a learned potential's guess (PET-MAD or PET-OMat) where that lies near the starting structure, and from the starting structure too where the guess goes far. A few collinear magnetic orders are tried wherever a moment survives, and the relaxation keeps the starting symmetry unless such an order lowers it. All this is at 0 K, for perfectly ordered crystals, without zero-point energy, spin–orbit coupling, a Hubbard U or long-range dispersion forces. Here r²SCAN relaxes each crystal first and searches its magnetic orders. PBE0 then relaxes it again on a coarser k-mesh, and its energy is corrected to the usual mesh by the change that r²SCAN shows between the two. In HSE06, where we tested it, that leaves an error of about 2 meV per atom in an insulator, and up to 20 in a metal. Where both functionals give a crystal no moments and a gap of over 0.15 eV, and r²SCAN shows that the coarser mesh displaces its structure, that is corrected in the same way."}, "structure": {"cell": {"a": 5.174, "b": 10.883, "c": 5.992, "beta": 111.72}, "sites": [["Cr", "4e", 0, 0.074, 0.25], ["P", "8f", 0.2268, 0.269, 0.8129], ["P", "8f", 0.2274, 0.4178, 0.3164]], "relaxed_in": "PBE0", "starting_structure": "a calculated one from the Materials Project", "before_relaxation": {"space_group": "C2/c", "cell": {"a": 5.174, "b": 10.696, "c": 5.725, "beta": 110.62}, "sites": [["Cr", "4e", 0, 0.061, 0.25], ["P", "8f", 0.2263, 0.2801, 0.8097], ["P", "8f", 0.2274, 0.4114, 0.3226]]}}, "values": {"volume_Å3_per_atom": 15.67, "density_g_per_cm3": 3.73, "formation_energy_eV_per_atom": -0.28, "band_gap_eV": 1.69, "least_direct_gap_eV": 1.94, "magnetic_order": "antiferromagnetic", "net_spin_moment_μB_per_formula_unit": 0.0, "largest_atomic_spin_moment_μB": 1.79}, "notes_on_the_results": {"notes": ["Relaxed CrP₄: space group C2/c, 10 atoms in the primitive cell, 15.67 Å³ per atom, 3.73 g/cm³", "Neighbours: Cr has 6 P (4 at 2.34 and 2 at 2.46 Å) [CrP₆ octahedron, angles 86 to 94°]. P1 has 3 P (1 at 2.18, 1 at 2.20 and 1 at 2.22 Å) and 1 Cr at 2.34 Å. P2 has 2 P at 2.19 and 2.22 Å and 2 Cr at 2.34 and 2.46 Å. The shortest Cr–Cr distance is 3.40 Å.", "Formation energy: −0.280 eV per atom, from antiferromagnetic bcc Cr (space group Im-3m) and black P (space group Cmce; measured enthalpies usually start from red P or else from white P, which lies higher).", "Magnetism: undecided, since PBE0 can't rank its best parallel and opposed orders. The results here are for the one that is antiferromagnetic, with no net moment. Spins are opposed in all of the Cr–Cr pairs at 3.40 Å. The spins form alternating (1 0 −1) layers, 2.3 Å apart. The moments within atomic spheres, whose radii are about 0.4 of each atom's shortest bond and so grow with it, are Cr ±1.79 μB. r²SCAN searched the magnetic orders from 22 collinear starts, and its best with opposed spins was then relaxed in PBE0, as were parallel spins. In PBE0 it lies 46 meV per Cr below them, give or take 100 on these k-meshes, which is too little to rank them. The order that can't be ranked against this one has a net moment. So that difference isn't given as the energy between orders. In r²SCAN itself, the best order with opposed spins lies 5.2 meV per Cr below parallel spins. The parallel state has little or no gap there.", "r²SCAN had relaxed the crystal to 15.54 Å³ per atom.", "Band gap (PBE0): 1.69 eV, indirect. The least direct gap is 1.94 eV. That is in the zone of the magnetic cell, which is twice as large as the crystal's primitive cell and folds its bands. On this structure r²SCAN's gap is 0.23 eV, and its least direct gap is 0.43 eV."]}, "run_times": {"this_calculation": ["r²SCAN single point, 8 runs: from 6 s (10 atoms, 60 k-points, spin-polarised) to 17 s (10 atoms, 288 k-points) on 4 vCPUs, summing to 92 s.", "r²SCAN single point, 32 runs: from 5 s (10 atoms, 240 k-points, spin-polarised, light settings) to 40 s (20 atoms, 360 k-points, spin-polarised) on 16 vCPUs, summing to 7.3 min.", "r²SCAN relaxation, 7 runs: from 7 s (10 atoms, 120 k-points, 6 steps) to 41 s (20 atoms, 60 k-points, spin-polarised, 7 steps) on 16 vCPUs, summing to 2.5 min.", "PBE0 single point, 4 runs: from 12 s (10 atoms, 60 k-points) to 73 s (20 atoms, 30 k-points, spin-polarised) on 16 vCPUs (AMD EPYC), summing to 2.4 min.", "PBE0 single point, 4 runs (spin-polarised): from 2.0 min (10 atoms, 60 k-points) to 9.8 min (20 atoms, 30 k-points) on 16 vCPUs, summing to 17 min.", "PBE0 relaxation (20 atoms, 30 k-points, spin-polarised, 6 steps): 3.5 min on 16 vCPUs (AMD EPYC).", "PBE0 relaxation (10 atoms, 60 k-points, spin-polarised, 5 steps): 4.5 min on 16 vCPUs (AMD EPYC).", "r²SCAN single point with band energies, 2 runs (20 atoms, 126 k-points, spin-polarised): 9 s (bands at 20 k-points) and 43 s (bands at 127 k-points) on 16 vCPUs.", "PBE0 single point with band energies (20 atoms, 24 k-points, bands at 3 k-points, spin-polarised): 43 s on 16 vCPUs (AMD EPYC).", "Together these used 10 vCPU-hours."]}}